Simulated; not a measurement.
{"formula": "Pb5Zr4TiO15", "space_group": "Cm", "property": "surface energy and band edges", "of": {"face": "(1 1 -1)", "terminations": ["O, with Zr at 0.22 Å, PbO2 at 0.46 Å, O at 0.83 Å, Zr at 1.05 Å, PbO2 at 1.29 Å, O at 1.68 Å and Ti at 1.95 Å beneath it as cut", "PbO2, with Zr at 0.24 Å, O at 0.46 Å and PbO2 at 0.79 Å beneath it as cut"]}, "method": {"name": "r²SCAN on a slab", "program": "dft"}, "notes": ["The slab's two sides differ, so its energy and stress are their means, and any pair of numbers is in the order of the terminations.", "The slab is bare and stoichiometric. A learned potential (PET-OMat) chose its cut.", "The values leave out spin–orbit coupling.", "The remaining notes are on the crystal's structure and ground state.", "In a wide-gap oxide of Ti, V, Nb, Ta, Mo or W, the gap in r²SCAN is typically 0 to 15% below the measured edge of absorption, by our tests.", "With spin–orbit coupling a gap in r²SCAN is usually too narrow, so it needn't be nearer the real one than the gap without."], "caution": "Some of these results are doubtful; see the notes after them.", "structure": {"cell": {"a": 5.959, "b": 5.865, "c": 20.567, "beta": 90.74}, "sites": [["Pb", "2a", 0, 0, 0], ["Pb", "2a", 0.0004, 0, 0.204], ["Pb", "2a", -0.0019, 0, 0.7963], ["Pb", "2a", -0.0017, 0, 0.408], ["Pb", "2a", 0.9945, 0, 0.5936], ["Zr", "2a", 0.4425, 0, 0.704], ["Zr", "2a", 0.4457, 0, 0.315], ["Zr", "2a", 0.4443, 0, 0.9077], ["Zr", "2a", 0.4455, 0, 0.1115], ["Ti", "2a", 0.468, 0, 0.5099], ["O", "2a", 0.3956, 0, 0.6049], ["O", "2a", 0.4003, 0, 0.0126], ["O", "2a", 0.4, 0, 0.421], ["O", "2a", 0.3993, 0, 0.8088], ["O", "2a", 0.402, 0, 0.2165], ["O", "4b", 0.1554, 0.2525, 0.5147], ["O", "4b", 0.1613, 0.2368, 0.7122], ["O", "4b", 0.1637, 0.2364, 0.1196], ["O", "4b", 0.1655, 0.2375, 0.3231], ["O", "4b", 0.1624, 0.2363, 0.9157]], "relaxed_in": "r²SCAN", "starting_structure": "a calculated one from the Materials Project", "slab": {"atoms": 125, "thickness_A": 20.5, "surface_cell": {"a": 4.18, "b": 20.95, "gamma": 89.7}}}, "values": {"mean_surface_energy_J_per_m2": null, "ionisation_energy_eV": null, "electron_affinity_eV": null}, "ground_state": {"method": "r²SCAN", "program": "dft", "energy_above_hull_meV_per_atom": 34, "magnetic_order": "none"}, "notes_on_the_results": {"notes": ["As cut, the slab has an electric field inside, from a polar cut or from charge that passes between its sides, and it wasn't relaxed. Another termination of this face needn't have one. Such a field tilts a slab's levels, and makes its energy depend on its thickness. So its figures are unreliable, and none is given as a value.", "The cut breaks 5.7 Pb–O (2.40 to 2.43 Å), 5.7 Zr–O (2.03 to 2.19 Å) and 1.1 Ti–O (2.38 Å) bonds per nm², besides 11.4 Pb–O (2.80 to 3.06 Å) contacts, for the two new faces together."], "on_the_method": {"known_error": "None applies, since it gives no value."}}, "run_times": {"this_property": ["The learned potential PET-OMat, first guess at the structure, which DFT may not use (25 atoms): 12 s on 4 vCPUs (Intel Xeon).", "The learned potential PET-OMat, screening and relaxations of candidate slabs, 6 runs (at most 128 atoms): from 95 s (1 face) to 7.2 min (14 faces) on 16 vCPUs, summing to 18 min.", "r²SCAN single point, 29 runs: from 18 s (50 atoms, 32 k-points) to 11 min (125 atoms, 39 k-points, cell with vacuum) on 16 vCPUs (AMD EPYC), summing to 2.0 h.", "r²SCAN single point, 3 runs (25 atoms): from 27 s (50 k-points) to 37 s (35 k-points) on 4 vCPUs (AMD EPYC), summing to 1.7 min.", "r²SCAN single point, 3 runs (25 atoms, 30 k-points): 18 to 27 s each on 4 vCPUs, summing to 66 s.", "r²SCAN single point with band energies (25 atoms, 25 k-points, bands at 1 k-point): 18 s on 4 vCPUs (AMD EPYC).", "HSE06 single point with band energies (25 atoms, 25 k-points, bands at 4 k-points): 48 s on 16 vCPUs (AMD EPYC).", "Together these used 37 vCPU-hours.", "These runs were for 12 cuts of its faces together."]}}